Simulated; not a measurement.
{"formula": "Ti5Rh6Ge", "space_group": "P2/m", "property": "Bader charges", "method": {"name": "r²SCAN, with Bader's analysis of the density", "program": "our DFT code", "known_error": "In our tests on over 100 crystals, our DFT code's and VASP's mean charges of an element differed by 0.01 e in the median, and by about 0.3 e at most, in perchlorates, where our DFT code's match a calculation with all the electrons."}, "notes": ["Sites are numbered by element in the order of the structure's list, and are given only where an element's atoms differ by 0.05 e or more.", "A Bader charge is not an oxidation state: in a salt it's usually smaller, and in an alloy it also counts how the atoms share the space.", "Our own script averages the atoms' charges, and gives any maximum of the density on a bond between two like atoms of a non-metal or metalloid to those atoms.", "Electrons between the atoms, as in an electride, count as an atom's unless the density has a maximum there.", "The remaining notes are on the crystal's structure and ground state.", "r²SCAN can give a metal moments that are too large, or that the real one lacks, and can choose the wrong order."], "values": {"mean_charges_e": {"Ti": 1.4, "Rh": -1.19, "Ge": 0.15}, "charges_of_unlike_sites_e": {"Ti1": 1.52, "Ti2": 1.38, "Ti3": 1.36, "Rh1": -1.06, "Rh2": -1.26}, "mean_basin_volumes_Å3": {"Ti": 9.6, "Rh": 18.8, "Ge": 13.4}}, "structure": {"cell": {"a": 4.455, "b": 5.878, "c": 6.786, "beta": 101.57}, "sites": [["Ti", "1a", 0, 0, 0], ["Ti", "2m", 0.3612, 0, 0.6494], ["Ti", "2n", 0.366, 0.5, 0.6537], ["Rh", "2j", 0.5, 0.2486, 0], ["Rh", "4o", 0.1173, 0.2511, 0.3144], ["Ge", "1b", 0, 0.5, 0]], "relaxed_in": "r²SCAN", "starting_structure": "a calculated one from the Alexandria database"}, "ground_state": {"method": "r²SCAN", "program": "our DFT code", "energy_above_hull_meV_per_atom": 23, "magnetic_order": "antiferromagnetic"}, "run_times": {"this_property": ["Our DFT code, r²SCAN single point with Bader charges (24 atoms, 288 k-points, spin-polarised): 2.6 min on 16 vCPUs (AMD EPYC)."]}}